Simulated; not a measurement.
{"formula": "ScNbZn17", "space_group": "R3m", "property": "Bader charges", "method": {"name": "r²SCAN, with Bader's analysis of the density", "program": "our DFT code", "known_error": "In our tests on over 100 crystals, our DFT code's and VASP's mean charges of an element differed by 0.01 e in the median, and by about 0.3 e at most, in perchlorates, where our DFT code's match a calculation with all the electrons."}, "notes": ["Sites are numbered by element in the order of the structure's list, and are given only where an element's atoms differ by 0.05 e or more.", "A Bader charge is not an oxidation state: in a salt it's usually smaller, and in an alloy it also counts how the atoms share the space.", "Our own script averages the atoms' charges, and gives any maximum of the density on a bond between two like atoms of a non-metal or metalloid to those atoms.", "Electrons between the atoms, as in an electride, count as an atom's unless the density has a maximum there."], "values": {"mean_charges_e": {"Sc": 1.52, "Nb": 0.93, "Zn": -0.14}, "charges_of_unlike_sites_e": {"Zn1": -0.11, "Zn2": -0.11, "Zn3": -0.16, "Zn4": -0.13, "Zn5": -0.17, "Zn6": -0.14}, "mean_basin_volumes_Å3": {"Sc": 12.7, "Nb": 18.2, "Zn": 14.5}}, "structure": {"cell": {"a": 8.667, "c": 12.765}, "sites": [["Sc", "3a", 0, 0, -0.0021], ["Nb", "3a", 0, 0, 0.3355], ["Zn", "3a", 0, 0, 0.5591], ["Zn", "3a", 0, 0, 0.7606], ["Zn", "9b", 0.1676, 0.8324, 0.1464], ["Zn", "9b", 0.1722, 0.8278, 0.4998], ["Zn", "9b", 0.1801, 0.8199, 0.845], ["Zn", "18c", 0.03, 0.3606, 0.3308]], "relaxed_in": "r²SCAN", "starting_structure": "a calculated one from the Alexandria database"}, "ground_state": {"method": "r²SCAN", "program": "our DFT code", "energy_above_hull_meV_per_atom": 46, "magnetic_order": "none"}, "run_times": {"this_property": ["Our DFT code, r²SCAN single point with Bader charges (19 atoms, 400 k-points): 38 s on 16 vCPUs (Intel Xeon)."]}}